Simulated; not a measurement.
{"formula": "Mn3Cu4Ge2", "space_group": "P-62m", "property": "optical response and colour of a metal", "method": {"name": "r²SCAN", "program": "dft", "known_error": "In our tests on 21 metals, its reflectance near 633 nm missed the measured one by 4 percentage points in the median, but by 19 to 28 in copper, TiN and AuAl₂, and in an earlier test by 38 in VN."}, "notes": ["The spectrum is that of independent particles, without local fields or spin–orbit coupling. The free electrons' damping isn't calculated, but taken as 0.1 eV. The transitions between bands are smeared by 0.1 eV, and their lifetimes, which would smooth peaks and dips, are left out.", "A reflectance is a flat surface's at normal incidence, and the colour is that of its mirror reflection in daylight. They and ε are means over polarisations. The film is free-standing and has that mean ε, and the sunlight is AM1.5G. The sphere is far smaller than the wavelength, and a value for a range is a mean over photon energy.", "r²SCAN puts the filled d bands of Cu too high, so any transitions from them begin too low, in a true metal by some tenths of an eV. These are the figures of the magnetic order that is given, and can change much with that order. The plasma energy and colour can be far off if the moments are false.", "The lowest plasmon is taken as the first energy at which ε₁ rises through zero with an ε₂ under 2, or under 5 if that zero is sharp. The strongest peak of energy loss can lie far higher. Over 8 eV ε₁ often grazes zero, so the plasmon can be many eV wide, and another zero could have counted. Its energy hasn't been tested against measurement.", "The remaining notes are on the crystal's structure and ground state.", "r²SCAN can give a metal moments that are too large, or that the real one lacks, and can choose the wrong order.", "r²SCAN's large moments on Mn made several metals' volumes over 5% too large in our tests."], "values": {"unscreened_plasma_energy_of_free_electrons_eV": 4.0, "least_unscreened_plasma_energy_over_polarisations_eV": 3.81, "polarisation_of_plasmon_and_onset": "along c", "lowest_plasmon_eV": 14.64, "interband_onset_eV": null, "reflectance_percent": {"450 nm": 50, "550 nm": 54, "633 nm": 57, "650 nm": 58}, "permittivity_at_633_nm": {"ε1": -4.3, "ε2": 17}, "interband_ε2": {"0.5 eV": 62, "0.75 eV": 65, "1 eV": 48, "1.25 eV": 36, "1.5 eV": 28, "2 eV": 17, "3 eV": 11, "5 eV": 11}, "plasmonic_quality_−ε1/ε2_at_633_nm": 0.25, "colour_CIELAB": {"L*": 79, "a*": 0, "b*": 4, "C*": 4}, "sunlight_absorbed_by_an_opaque_piece_percent": 39, "daylight_through_a_10_nm_film_percent": 26, "width_of_hyperbolic_range_eV": 0.0, "absorption_of_a_small_sphere_in_water_um2_per_um3": {"400 to 700 nm": 18, "700 to 1350 nm": 4.6}, "mean_interband_ε2_from_800_to_2500_nm": 48}, "structure": {"cell": {"a": 6.979, "c": 2.834}, "sites": [["Mn", "3f", 0.3652, 0, 0], ["Cu", "1a", 0, 0, 0], ["Cu", "3g", 0.7071, 0, 0.5], ["Ge", "2d", "1/3", "2/3", 0.5]], "relaxed_in": "r²SCAN", "starting_structure": "a calculated one from the Alexandria database"}, "ground_state": {"method": "r²SCAN", "program": "dft", "energy_above_hull_meV_per_atom": 56, "magnetic_order": "ferromagnetic"}, "notes_on_the_results": {"notes": ["The free electrons' plasma energy is 4.00 eV (3.8 across c and 4.4 along c). The plasmon is given for light polarised along c, where the crystal conducts best. That polarisation's ε₁ first rises through zero at 0.63 eV, but with an ε₂ of 50 that is too damped to count as a plasmon. The lowest zero that is sharp, or has little loss, is the plasmon at 14.64 eV.", "For light polarised along c, the ε₂ of the transitions between bands is already over 1 at 0.3 eV, the lowest energy that is looked at, so no onset is given. A clear window, in which it stays under 1 just above the plasmon, is looked for only where the plasmon lies under 5 eV.", "At 633 nm, depending on the polarisation, it reflects 55% across c and 63% along c, a contrast of 8 points.", "The absorption of a small sphere of it in water has no strong, clear peak between 0.5 and 5 eV, but rises to 49 μm² per μm³ by 5 eV. The sphere's plasmon needs ε₁ near −3.5 and a small ε₂.", "From 4.35 eV to 4.78 eV, ε₁ is negative for one polarisation and positive for another, and that is the widest of several such stretches. But to count as hyperbolic it has to be larger in size than ε₂ in both, and no such range is 0.05 eV wide. Within that stretch it comes nearest at 4.52 eV, where ε is −1.1 + 10i across c and 1.6 + 11i along c."]}, "run_times": {"this_property": ["r²SCAN single point with independent-particle optics (9 atoms, 882 k-points, 135 bands, k·p interpolation between the k-points, spin-polarised): 5.7 min on 4 vCPUs (Intel Xeon)."]}}